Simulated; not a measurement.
{"formula": "YCu2Al5", "space_group": "Immm", "property": "plasma frequency and Fermi velocity", "method": {"name": "r²SCAN", "program": "The DFT code and BoltzTraP2 26.3.1", "known_error": "In our tests on 28 metals, its plasma frequencies missed the measured ones by 13% in the median and were mostly too high, most of all in the magnets Fe and FeSn, at 1.7 and 2.6 times the measured."}, "notes": ["BoltzTraP2 interpolated the bands from 645 irreducible k-points. The sums over the Fermi surface are at 300 K, without spin–orbit coupling. The plasma frequency is Drude's, unscreened. All electrons are taken to have one mean free path λ, which isn't calculated. Correlations that make electrons heavier are left out."], "structure": {"cell": {"a": 3.927, "b": 7.174, "c": 9.477}, "sites": [["Y", "2a", 0, 0, 0], ["Cu", "4j", 0.5, 0, 0.2464], ["Al", "2d", 0.5, 0, 0.5], ["Al", "8l", 0, 0.1878, 0.348]], "relaxed_in": "r²SCAN", "starting_structure": "a calculated one from the Alexandria database"}, "values": {"plasma_frequency_eV": 4.78, "rms_fermi_velocity_1e5_m_per_s": 7.47, "resistivity_times_mean_free_path_1e-16_ohm_m2": 17.0, "lowest_plasma_frequency_eV": 4.26, "highest_plasma_frequency_eV": 5.33, "resistivity_times_mean_free_path_along_best_axis_1e-16_ohm_m2": 14.1, "resistivity_times_mean_free_path_along_worst_axis_1e-16_ohm_m2": 20.4}, "ground_state": {"method": "r²SCAN", "program": "dft", "energy_above_hull_meV_per_atom": 12, "magnetic_order": "none"}, "notes_on_the_results": {"notes": ["The plasma frequency is 5.33 eV along a, 4.69 along c and 4.26 along b, with a root mean square of 4.78. On their own k-mesh, these sums have 0.26 states per eV and atom at the Fermi level.", "The resistivity times λ is 14.1 × 10⁻¹⁶ Ω m² along a, 17.8 along c and 20.4 along b, with a harmonic mean of 17.0."]}, "run_times": {"this_property": ["r²SCAN single point with band energies (8 atoms, 360 k-points, bands at 98 k-points): 18 s on 4 vCPUs (AMD EPYC).", "r²SCAN single point with band energies, 4 runs (8 atoms, 360 k-points): from 9 s (bands at 320 k-points) to 18 s (bands at 268 k-points) on 16 vCPUs (AMD EPYC), summing to 48 s.", "BoltzTraP2, band interpolation and Boltzmann transport, 3 runs (8 atoms, 5 bands): from 9 s (645 irreducible k-points) to 10 s (268 irreducible k-points) on 4 vCPUs (AMD EPYC), summing to 29 s.", "Together these used 16 vCPU-minutes."]}}